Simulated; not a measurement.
{"formula": "TbNiGe3", "space_group": "Cmmm", "property": "surface energy and work function", "of": {"face": "(0 0 1)", "terminations": ["NiGe2, with TbGe at 2.04 Å beneath it as cut", "TbGe, with NiGe2 at 2.04 Å beneath it as cut"]}, "method": {"name": "r²SCAN on a slab", "program": "our DFT code", "known_error": "In our r²SCAN tests, work functions were 0.2 eV too low on average and up to 0.7 (37 faces of 16 crystals), and five elements' mean surface energies within 21% of measurement; compounds' are untested."}, "notes": ["The slab has no spin, so any moment that Ni would take up at the face is left out.", "The surface stress is rough: in our test on one face of a metal, it went from 0.8 to 1.9 N/m with the mesh and the thickness.", "The cut breaks 18.3 Tb–Ge (3.06 to 3.21 Å), 9.1 Tb–Ni (3.14 Å) and 4.6 Ni–Ge (2.33 Å) bonds per nm², for the two new faces together.", "The slab's two sides differ, so its energy and stress are their means, and any pair of numbers is in the order of the terminations.", "The slab is bare and stoichiometric. A learned potential (PET-OMat) chose its cut and starting positions, from which r²SCAN relaxed it, with its middle held. A reconstruction may have been missed, and no other thickness was tried.", "The remaining notes are on the crystal's structure and ground state.", "Tb is calculated as trivalent, with its 4f electrons held in the core, so their moment and levels are left out. Its PAW file is pslibrary's, regenerated with an added f projector that was set by agreement with VASP."], "structure": {"cell": {"a": 4.074, "b": 21.484, "c": 4.08}, "sites": [["Tb", "4i", 0, 0.1684, 0], ["Ni", "4j", 0, 0.39, 0.5], ["Ge", "4i", 0, 0.4428, 0], ["Ge", "4j", 0, 0.0574, 0.5], ["Ge", "4j", 0, 0.2836, 0.5]], "relaxed_in": "r²SCAN", "starting_structure": "a calculated one from the Materials Project", "slab": {"atoms": 30, "thickness_A": 12.2, "surface_cell": {"a": 4.07, "b": 10.93, "gamma": 100.7}}}, "values": {"mean_surface_energy_J_per_m2": 1.44, "work_function_eV": [5.06, 3.69], "mean_tensile_surface_stress_averaged_over_directions_N_per_m": 1.5, "outer_atoms_move_out_from_slab_middle_A": [{"Ni": -0.14, "Ge": 0.15}, {"Tb": -0.1, "Ge": 0.11}]}, "ground_state": {"method": "r²SCAN", "program": "our DFT code", "energy_above_hull_meV_per_atom": 0, "magnetic_order_without_4f_moments": "none"}, "run_times": {"this_property": ["The learned potential PET-OMat, first guess at the structure, which DFT may not use (10 atoms): 8 s on 4 vCPUs (AMD EPYC).", "The learned potential PET-OMat, screening and relaxations of candidate slabs, 3 runs (at most 112 atoms): from 34 s (1 face) to 4.0 min (14 faces) on 16 vCPUs, summing to 5.1 min.", "Our DFT code, r²SCAN relaxation in a fixed cell, 3 runs (cell with vacuum): from 20 s (10 atoms, 81 k-points, 8 steps) to 1.9 min (40 atoms, 28 k-points, 6 steps) on 16 vCPUs (AMD EPYC), summing to 3.3 min.", "Our DFT code, r²SCAN single point, 5 runs: from 23 s (10 atoms, 1,372 k-points) to 1.7 min (30 atoms, 70 k-points, cell with vacuum) on 16 vCPUs (AMD EPYC), summing to 4.4 min.", "Our DFT code, r²SCAN single point (10 atoms, 196 k-points, cell with vacuum): 34 s on 4 vCPUs (AMD EPYC).", "Together these used 3.5 vCPU-hours.", "These runs were for 3 cuts of its faces together."]}}